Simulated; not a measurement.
{"formula": "La2MgZn4Ga3", "space_group": "P-4m2", "property": "plasma frequency and Fermi velocity", "method": {"name": "r²SCAN", "program": "The DFT code and BoltzTraP2 26.3.1", "known_error": "In our tests on 28 metals, its plasma frequencies missed the measured ones by 13% in the median and were mostly too high, most of all in the magnets Fe and FeSn, at 1.7 and 2.6 times the measured."}, "notes": ["BoltzTraP2 interpolated the bands from 252 irreducible k-points. The sums over the Fermi surface are at 300 K, without spin–orbit coupling. The plasma frequency is Drude's, unscreened. All electrons are taken to have one mean free path λ, which isn't calculated. Correlations that make electrons heavier are left out."], "structure": {"cell": {"a": 4.322, "c": 10.789}, "sites": [["La", "2g", 0, 0.5, 0.2637], ["Mg", "1a", 0, 0, 0], ["Zn", "1c", 0.5, 0.5, 0.5], ["Zn", "1d", 0, 0, 0.5], ["Zn", "2g", 0, 0.5, 0.8587], ["Ga", "1b", 0.5, 0.5, 0], ["Ga", "2g", 0, 0.5, 0.6295]], "relaxed_in": "r²SCAN", "starting_structure": "a calculated one from the Alexandria database"}, "values": {"plasma_frequency_eV": 4.49, "rms_fermi_velocity_1e5_m_per_s": 6.9, "resistivity_times_mean_free_path_1e-16_ohm_m2": 17.5, "lowest_plasma_frequency_eV": 3.58, "highest_plasma_frequency_eV": 4.89, "resistivity_times_mean_free_path_along_best_axis_1e-16_ohm_m2": 14.8, "resistivity_times_mean_free_path_along_worst_axis_1e-16_ohm_m2": 28.1}, "ground_state": {"method": "r²SCAN", "program": "dft", "energy_above_hull_meV_per_atom": 8, "magnetic_order": "none"}, "notes_on_the_results": {"notes": ["The plasma frequency is 4.89 eV in the ab plane and 3.58 along c, with a root mean square of 4.49. On their own k-mesh, these sums have 0.33 states per eV and atom at the Fermi level.", "The resistivity times λ is 14.8 × 10⁻¹⁶ Ω m² in the ab plane and 28.1 along c, with a harmonic mean of 17.5."]}, "run_times": {"this_property": ["r²SCAN single point with band energies (10 atoms, 256 k-points, bands at 50 k-points): 25 s on 4 vCPUs (AMD EPYC).", "r²SCAN single point with band energies, 4 runs (10 atoms, 256 k-points): from 12 s (bands at 105 k-points) to 27 s (bands at 320 k-points) on 16 vCPUs (AMD EPYC), summing to 73 s.", "BoltzTraP2, band interpolation and Boltzmann transport, 3 runs (10 atoms, 5 bands): from 4 s (50 irreducible k-points) to 5 s (252 irreducible k-points) on 4 vCPUs (AMD EPYC), summing to 14 s.", "Together these used 22 vCPU-minutes."]}}